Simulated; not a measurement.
{"formula": "BaAg3In4", "space_group": "P4/mmm", "property": "Bader charges", "method": {"name": "r²SCAN, with Bader's analysis of the density", "program": "our DFT code", "known_error": "In our tests on over 100 crystals, our DFT code's and VASP's mean charges of an element differed by 0.01 e in the median, and by about 0.3 e at most, in perchlorates, where our DFT code's match a calculation with all the electrons."}, "notes": ["A Bader charge is not an oxidation state: in a salt it's usually smaller, and in an alloy it also counts how the atoms share the space.", "Our own script averages the atoms' charges, and gives any maximum of the density on a bond between two like atoms of a non-metal or metalloid to those atoms.", "Electrons between the atoms, as in an electride, count as an atom's unless the density has a maximum there."], "values": {"mean_charges_e": {"Ba": 1.29, "Ag": -0.63, "In": 0.15}, "mean_basin_volumes_Å3": {"Ba": 28.5, "Ag": 25.2, "In": 25.5}}, "structure": {"cell": {"a": 4.721, "c": 9.255}, "sites": [["Ba", "1a", 0, 0, 0], ["Ag", "1b", 0, 0, 0.5], ["Ag", "2h", 0.5, 0.5, 0.1496], ["In", "4i", 0, 0.5, 0.3263]], "relaxed_in": "r²SCAN", "starting_structure": "a calculated one from the Alexandria database"}, "ground_state": {"method": "r²SCAN", "program": "our DFT code", "energy_above_hull_meV_per_atom": 62, "magnetic_order": "none"}, "run_times": {"this_property": ["Our DFT code, r²SCAN single point with Bader charges (8 atoms, 432 k-points): 21 s on 4 vCPUs (AMD EPYC)."]}}